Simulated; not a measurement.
{"formula": "ScTiZn2", "space_group": "Fm-3m", "property": "magnetic ground state among collinear orders", "method": {"name": "r²SCAN", "program": "dft", "known_error": "On metals with no moment on V to Ni or in an f shell in our tests, it told rightly whether a magnet has a net moment or is an antiferromagnet in 4 of 7, gave moments to 7 of 18 that have no magnetic order, and made weak magnets' moments several times too large. Its competing phases and elements may have used any of our builds. Put on one zero, their energies agreed within 0.13 meV per atom in nine of ten, but about one magnetic run in fifty ended in another state."}, "notes": ["The moments are spins alone, and a site's is that within a sphere whose radius is about 0.4 of its atom's shortest bond.", "r²SCAN can give a metal moments that are too large, or that the real one lacks, and can choose the wrong order."], "caution": "Some of these results are doubtful; see the notes after them.", "values": {"magnetic_order": "antiferromagnetic", "kind_of_order_is_decided_in_this_method": true, "net_moment_μB_per_formula_unit": 0.0, "site_moments_μB": {"Ti": [1.08, -1.08]}, "list_of_orders": [{"order": "the ground state's order (spins opposed in 2/3 of the Ti–Ti pairs at 4.58 Å and none at 6.47 Å)", "energy_meV_per_magnetic_atom": -50}, {"order": "spins opposed in 2/3 of the Ti–Ti pairs at 4.58 Å and 1/3 at 6.47 Å", "energy_meV_per_magnetic_atom": -47}, {"order": "parallel spins (0.8 μB on Ti)", "energy_meV_per_magnetic_atom": 0}, {"order": "spins opposed in half of the Ti–Ti pairs at 4.58 Å and all at 6.47 Å", "energy_meV_per_magnetic_atom": 13.1}]}, "structure": {"cell": {"a": 6.478}, "sites": [["Sc", "4a", 0, 0, 0], ["Ti", "4b", 0.5, 0.5, 0.5], ["Zn", "8c", 0.25, 0.25, 0.25]], "relaxed_in": "r²SCAN", "starting_structure": "a calculated one from the Open Quantum Materials Database"}, "ground_state": {"method": "r²SCAN", "program": "dft", "energy_above_hull_meV_per_atom": 39}, "notes_on_the_results": {"notes": ["By their coarse meshes of k-points, the list's energies can be several meV off.", "Spins are opposed in 2/3 of the Ti–Ti pairs at 4.58 Å and in none at 6.48 Å. The spins form alternating (100) layers, 3.2 Å apart.", "This is the lowest state found from five collinear starts. The list's distances and energies, per Ti, are from rougher runs with fewer k-points, on the structure relaxed from parallel spins. With the two compared states relaxed and with the full k-points, this state lies 51 meV per Ti below parallel spins. The list leaves out the state without moments, which lies at +123.", "In its magnetic order, a distortion strains the crystal by up to 1.2%, which is averaged out in the structure that is given."]}}